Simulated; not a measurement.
{"formula": "La2MgZn4Ga3", "space_group": "P-4m2", "property": "orbital make-up of the electronic states", "method": {"name": "r²SCAN, with Löwdin's projections of the states", "program": "our DFT code", "known_error": "In our tests on 61 crystals, our DFT code and VASP agreed within 0.05 eV on a centre and 1 point on a share nine times in ten, but another choice of orbitals often changes a share by 10 to 60% of itself, and typically moves a centre by 0.1 eV, or by 0.3 for an early metal's d and 0.7 for a metal's p."}, "notes": ["Our DFT code projects the states on free atoms' orbitals, made orthogonal by Löwdin's method, and our own script averages over energy, so counts and shares are approximate.", "A shell's centre is the mean energy of the middle 80% of its filled states, over all its element's atoms, and its marks are the means around their 10% and 90% points. Its count includes its share of the bonds, so a formally empty shell has one too.", "In our tests against measurement (in arXiv:1505.05245 and arXiv:2007.11150), r²SCAN put the d states of Zn and Cd 1.6 to 3.2 eV too high.", "Energies are from the Fermi level, and states are counted down to −12 eV, or −17 for La 5d, Zn 3d, Ga 4s and Ga 4p. A shell may have gaps between its marks, so its centre is a mean and needn't be a level. Weight in a distant band can pull a mark far out, and the centre too.", "Densities of states are of both spins, and are converged to about 5%, except beside narrow peaks and in dips. Those at the Fermi level are averaged over about 0.1 eV, so beside a steep edge they take in its tail.", "The rest of the states lies in shells that aren't named, such as most elements' outer s, or in no orbital, as between the atoms. Most metals' empty p shells aren't projected on, so their neighbours' counts and shares take in part of that weight.", "The d shell of La is wide enough to take in part of the neighbours' states, so its weight in the filled states and at the Fermi level can be too high.", "The f shell of La is empty in the free atom, so its count is mixed in from other states, and its weight in the filled states and at the Fermi level depends much on the projection."], "structure": {"cell": {"a": 4.322, "c": 10.789}, "sites": [["La", "2g", 0, 0.5, 0.2637], ["Mg", "1a", 0, 0, 0], ["Zn", "1c", 0.5, 0.5, 0.5], ["Zn", "1d", 0, 0, 0.5], ["Zn", "2g", 0, 0.5, 0.8587], ["Ga", "1b", 0.5, 0.5, 0], ["Ga", "2g", 0, 0.5, 0.6295]], "relaxed_in": "r²SCAN", "starting_structure": "a calculated one from the Alexandria database"}, "values": {"filled_shells": {"La 5d": {"electrons_per_atom": 2.5, "centre_eV": -1.99, "lower_mark_eV": -6.5, "upper_mark_eV": -0.3}, "La 4f": {"electrons_per_atom": 0.1, "centre_eV": -1.47, "lower_mark_eV": -4.8, "upper_mark_eV": -0.2}, "Zn 3d": {"electrons_per_atom": 9.9, "centre_eV": -7.41, "lower_mark_eV": -7.7, "upper_mark_eV": -7.2}, "Ga 4s": {"electrons_per_atom": 1.4, "centre_eV": -6.4, "lower_mark_eV": -8.5, "upper_mark_eV": -2.6}, "Ga 4p": {"electrons_per_atom": 3.0, "centre_eV": -2.31, "lower_mark_eV": -5.9, "upper_mark_eV": -0.6}}, "states_at_the_fermi_level_per_eV_per_atom": 0.33, "mean_states_per_eV_per_atom_in_ranges_from_the_fermi_level": {"−1.5 to 0 eV": 0.55, "−0.3 to 0 eV": 0.35, "0 to 0.3 eV": 0.33, "0 to 1.5 eV": 0.33}, "shares_at_the_fermi_level_percent": {"La 5d": 44, "Ga 4p": 28, "La 4f": 5, "Ga 4s": 2, "Zn 3d": 1, "the rest": 20}, "states_at_the_fermi_level_per_eV_per_atom_of_its_element": {"La 5d": 0.73, "La 4f": 0.079, "Zn 3d": 0.011, "Ga 4s": 0.019, "Ga 4p": 0.3}}, "ground_state": {"method": "r²SCAN", "program": "our DFT code", "energy_above_hull_meV_per_atom": 8, "magnetic_order": "none"}, "notes_on_the_results": {"notes": ["Within 1.5 eV of the Fermi level the density of states, per eV and atom and averaged over about 0.1 eV, is highest (0.76) at −0.65 eV. It stays above half of that from −1.73 to −0.23 eV, which reaches beyond those 1.5 eV. Within 1.5 eV of the Fermi level it is lowest (0.19) at +0.65 eV."]}, "run_times": {"this_property": ["Our DFT code, r²SCAN single point with density of states (10 atoms, 256 k-points, 1,350-point k-mesh for the density of states): 27 s on 16 vCPUs (AMD EPYC)."]}}